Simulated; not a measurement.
{"formula": "MgMoO4", "space_group": "C2/m", "property": "doping limits", "method": {"name": "r²SCAN supercells of the charged native defects, at one k-point, corrected for their size, and set against HSE06's band edges", "program": "VASP 6.6.1, with our DFT code for the band edges and the permittivity, and pydefect 0.10.1 for the correction", "known_error": "Where two crystals' limits differed by 0.75 eV or more, the one with the lower value had reached the higher measured carrier density in 26 of 26 p-type pairs, mostly against three oxides, and 36 of 47 n-type ones, and in wide gaps the limits can be too hopeful by 0.7 eV or more."}, "notes": ["The limits are from vacancies of Mg, Mo and O; the vacancy of a whole MoO₄ ion; interstitial Mg, Mo and O; the antisites O on Mg, O on Mo, Mg on O, Mo on O, Mo on Mg and Mg on Mo. Of the sites of O, only three were calculated. Net charges are in brackets, with any spin. With its electrons paired, each is taken at its usual charges, or, if it has none, at growing charges of both signs, up to one that is too great for it, and beyond 4 only as far as its ions' full charges lead. Unpaired electrons are tried where one of those states has a level for them. A listed state needn't be the defect's stable one anywhere in the gap, and at a high charge may include carriers that the host traps beside it. No molecular ion was calculated as an interstitial. The supercell has 96 atoms, and its images lie 10.6 Å apart. There, at one mean-value k-point, away from Γ, VASP relaxed 136 defect structures with PBEsol, and then, with r²SCAN, each defect's best at each charge that it held. A relaxation stops, often at its first step in the second functional, once it is predicted to gain under 4 meV more in the first or 8 meV in the second, and that gain is counted. One that runs out of steps may have up to 50 meV left. The size correction (after Kumagai and Oba) uses a static permittivity of 6.8 to 7.3 by axis.", "A limit is the Fermi level at which the first of these native defects costs nothing, and says nothing of whether a dopant dissolves or is shallow.", "Aligned by the mean electrostatic potential, HSE06's valence-band top lies 0.72 eV below r²SCAN's, and its conduction-band bottom 0.38 eV above r²SCAN's, whose gap is 4.10 eV with the supercell's settings. HSE06 can make a gap this wide too narrow, and both limits too hopeful. In our tests the limits were up to 0.7 eV too hopeful in main-group oxides and nitrides, and the gaps fell shortest in salts, while those of titanates and a tantalate were about right. The chemical potentials are bounded by the crystal's competing phases, calculated in our DFT code with r²SCAN at 0 K, and by O₂ at 1000 K and 1 bar, with free energies from CODATA and the NIST-JANAF tables. Any lower form of its own formula is ignored.", "The remaining notes are on the crystal's structure and ground state.", "In a wide-gap oxide of Ti, V, Nb, Ta, Mo or W, the gap in r²SCAN is typically 0 to 15% below the measured edge of absorption, by our tests."], "structure": {"cell": {"a": 10.289, "b": 9.276, "c": 7.042, "beta": 107.12}, "sites": [["Mg", "4g", 0, 0.1793, 0], ["Mg", "4i", 0.201, 0, 0.3579], ["Mo", "4h", 0, 0.2496, 0.5], ["Mo", "4i", 0.2697, 0, 0.905], ["O", "4i", 0.1407, 0, 0.0392], ["O", "4i", 0.1995, 0, 0.6453], ["O", "8j", 0.0417, 0.1527, 0.3037], ["O", "8j", 0.1343, 0.3441, 0.0282], ["O", "8j", 0.1419, 0.3555, 0.6084]], "relaxed_in": "r²SCAN", "starting_structure": "a measured one from the Crystallography Open Database"}, "values": {"host_band_gap_eV": 5.2, "p_type_limit_above_valence_band_eV": 1.34, "n_type_limit_below_conduction_band_eV": null, "growth_for_these_limits": "the best for each doping"}, "ground_state": {"method": "r²SCAN", "program": "our DFT code", "energy_above_hull_meV_per_atom": 0, "magnetic_order": "none"}, "notes_on_the_results": {"notes": ["p-type limit: 1.34 eV, counted from the valence-band top into the gap. With the Fermi level there, the O vacancy (2+) and Mo on Mg (3+, spin 1/2) cost nothing. This is in the growth that favours p-type doping most, with chemical potentials, counted from the elements at 0 K, of −5.51 eV for Mg, −5.04 eV for Mo and −1.10 eV for O, in equilibrium with O₂ gas at 1000 K and 1 bar.", "In that growth, with the Fermi level at the valence-band top, the formation energies, in the order in which the donors would pin it, are −2.68 eV for the O vacancy (2+), −4.02 eV for Mo on Mg (3+, spin 1/2), −2.32 eV for interstitial Mg (2+), −4.42 eV for Mo on Mg (4+), −2.04 eV for the MoO₄ vacancy (2+), −3.40 eV for Mg on O (4+), −3.12 eV for interstitial Mo (5+, spin 1/2), −1.68 eV for Mg on O (3+, spin 1/2), −3.01 eV for interstitial Mo (6+), −0.07 eV for Mo on O (5+, spin 1/2), 0.17 eV for Mo on O (6+), 0.14 eV for the O vacancy (+, spin 1/2), 1.27 eV for Mo on O (4+), 0.94 eV for interstitial Mg (+, spin 1/2), 2.90 eV for Mo on O (3+, spin 1/2), 2.18 eV for Mg on O (2+), 4.70 eV for O on Mg (4+), 4.08 eV for O on Mg (3+, spin 1/2), 6.83 eV for O on Mo (4+), 5.68 eV for O on Mo (3+, spin 1/2), 4.01 eV for O on Mg (2+), 4.72 eV for Mo on O (2+, spin 1), 5.13 eV for O on Mo (2+, spin 1), 4.17 eV for O on Mg (+, spin 1/2), 5.59 eV for O on Mo (+, spin 3/2), 5.79 eV for Mg on O (+, spin 1/2) and 7.47 eV for Mo on O (+, spin 1/2). Where a defect costs more at a greater charge, by these energies it never takes that charge with the Fermi level in the gap. For a lower form of O on Mg (2+), Mo on O (8+) and Mo on O (7+) there is only a rough estimate from PBEsol, by which each would pin the Fermi level later. Around the O vacancy (2+), its nearest Mo (at first 1.74 Å away) moves about 0.95 Å outwards, and its nearest Mg (at first 2.06 Å away) moves about 0.2 Å outwards.", "n-type limit: not settled, since a calculation gave no energy for the Mo vacancy (6−), which might pin first. The structures that did settle put it at 0.40 eV or more, counted from the conduction-band bottom into the gap. With the Fermi level at that value, the Mg vacancy (2−) costs nothing. This is with chemical potentials, counted from the elements at 0 K, of −3.52 eV for Mg, −1.72 eV for Mo and −2.43 eV for O, in equilibrium with solid MgO from the Materials Project and solid Mg₂Mo₃O₈ from our own calculations. The limit depends on how stable solid Mg₂Mo₃O₈ really is, for which only a predicted structure was used.", "In that growth, with the Fermi level at the conduction-band bottom, the formation energies, in the order in which the acceptors would pin it, are −0.81 eV for the Mg vacancy (2−), −0.29 eV for interstitial O (2−), 0.55 eV for O on Mg (4−), 3.79 eV for Mg on Mo (4−), 4.34 eV for Mg on Mo (3−, spin 1/2), 3.39 eV for O on Mg (2−), 1.88 eV for interstitial O (−, spin 1/2), 8.02 eV for O on Mo (4−), 10.88 eV for Mg on O (4−), 8.60 eV for O on Mo (3−, spin 1/2), 5.97 eV for Mo on O (2−), 6.67 eV for Mg on O (2−), 3.42 eV for the Mg vacancy (−, spin 1/2), 10.49 eV for O on Mo (2−), 5.64 eV for Mo on O (−, spin 1/2), 5.90 eV for Mg on O (−, spin 3/2), 5.94 eV for O on Mg (−, spin 1/2) and 12.38 eV for O on Mo (−, spin 1/2). Where a defect costs more at a greater charge, by these energies it never takes that charge with the Fermi level in the gap. For O on Mg (3−) and O on Mo (6−) there is only a rough estimate from PBEsol, by which each would pin the Fermi level later. Around the Mg vacancy (2−), its 6 nearest O (at first 2.03 to 2.17 Å away) move about 0.2 Å outwards.", "O on Mo (8−), O on Mo (7−), Mg on O (3−), Mo on O (4−) and Mo on O (3−) are left out, since each doesn't hold that charge here, and gives electrons to the conduction band or to distant atoms. Whether a defect holds a charge was tested only in PBEsol or r²SCAN, so a state that is left out might be held with the Fermi level between r²SCAN's band edge and HSE06's. One of the runs for each of O on Mo (2+, spin 1) and O on Mo (2−) gave no usable energy, so a cheaper form may have been missed. A hole or an electron in a wide orbital that is made of a band's own states is taken to move with that band's edge from r²SCAN to HSE06. The formation energies above include that change, which is 0.72 eV for the Mg vacancy (−, spin 1/2), 0.76 eV for Mg on O (2−), 1.51 eV for Mg on O (4−) and 0.38 eV for Mg on O (−, spin 3/2)."]}, "run_times": {"this_property": ["Our DFT code, r²SCAN single point (24 atoms, 36 k-points): 21 s on 4 vCPUs (Intel Xeon Platinum 8259CL).", "Our DFT code, HSE06 single point with band energies (24 atoms, 18 k-points, bands at 5 k-points): 87 s on 16 vCPUs (AMD EPYC).", "Our DFT code, r²SCAN single point with band energies (24 atoms, 75 k-points, bands at 4 k-points): 7 s on 16 vCPUs (AMD EPYC).", "Our DFT code, r²SCAN DFPT Γ-point phonons, permittivity and Born charges with their ground state (24 atoms, 36 k-points, further k-points of its own for the field's response): 3.5 min on 4 vCPUs (Intel Xeon Platinum 8375C).", "pydefect, finite-size charge corrections, 183 runs: 2 to 5 s each on 4 vCPUs, summing to 7.5 min.", "Its runs, timed or not, include those on the perfect crystal, and any on an element, but not those behind its hull of competing phases."]}}